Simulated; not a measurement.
{"material": "amorphous Sc₀.₉Si₀.₁O₁.₅₅ on Ge", "family": "amorphous insulators on silicon, germanium and other cubic channels", "design": {"channel": "Ge", "host": "Sc", "guest": "Si", "share": 0.1, "nitrogen": 0}, "what": "one periodic stack of amorphous Sc₀.₉Si₀.₁O₁.₅₅ and Ge(001), with two interfaces", "formula": "Sc46Ge88O95Si5", "method": "A stack is periodic, with two abrupt interfaces on Ge(001), and has no native oxide, interlayer, hydrogen or fixed charge. The insulator has just enough extra anions to take the electrons of the faces' cut bonds. The insulator was melted and quenched between the faces by the learned potential PET-MAD, with every mass set to 25 u, under restraints that keep the channel whole, its back bonds free of anions, the anions apart and the film unpolarised. Then r²SCAN relaxed it for up to about eight steps at one k-point, with the channel's inner planes held, and lined up the two sides by the potentials at their atoms. The insulator's edges are medians over 6 cells of the glass alone, which PET-MAD quenched and r²SCAN relaxed. They are from PBE0 with 1/ε∞ of exact exchange, in one snapshot of PET-MAD's zero-point and 300 K vibrations. The channel's edges are HSE06's at r²SCAN's lattice, with the valence edge raised as spin–orbit coupling raises r²SCAN's. The code is our DFT code, but for the channel's lattice and spin–orbit shift and the glass's ε∞, which are VASP's.", "check_against_measurements": {"summary": "This method failed its check, against internal photoemission from one group on 12 channels and photoemission from seven groups on silicon. Between channels, a change in the insulator's conduction edge over the channel's valence edge was 0.68 eV off (root mean square), where 0.5 was allowed and predicting no change gives 0.70. A change of insulator was 0.69 eV off for electrons, against 0.64, and 0.87 for holes, against 0.92. Without silica, both were about twice as far off as predicting no change. Against internal photoemission, the conduction edges of insulators other than silica lay 0.5 eV too low on silicon, on average, and 0.5 eV too high on germanium. Barriers for holes were 0.7 eV too high on average, and Al₂O₃'s and HfO₂'s on silicon 0.9 to 2.3 eV too high. Nine of the alloy channels weren't compared, SiGe among them. The channel's gap, which the barrier for electrons subtracts, is unchecked, as are the density, the permittivity and the bonds.", "properties": {}}, "caveats": ["The potential feels no long-range field, and it sets where the ions near the interface end up, and so the interface's dipole. Melting eight pairs again in r²SCAN moved their mean barriers by up to 0.7 eV, and the standard errors leave that out.", "A stack has a gap if r²SCAN gives it over 0.3 eV at its one k-point. The others are averaged in, and the mean is unsound if they are the majority.", "By our own rule, a cell is partly crystallised if its cations' strongest Bragg peak is over half a perfect crystal's. Glassy ones have 0.15 to 0.4 of it, and some lie between.", "The hybrid's gaps of these glasses can miss those of real films by about 2 eV either way. Silica's is 9.9 eV against a measured 8.9 (Afanas'ev and Stesmans, 2000)."], "this_stack": {"electron_barrier_ev": 3.065, "hole_barrier_ev": 2.482, "r2scan_gap_at_one_k_point_ev": 0.534}, "mean_of_all_stacks": {"electron_barrier_ev": 2.88, "hole_barrier_ev": 2.667, "percent_with_a_gap": 100.0}, "partly_crystallised": false, "strongest_bragg_peak_of_the_cations": 0.202, "mean_atom_of_the_channel_faces": {"bonds_to_insulator_anions": 1.938, "bonds_to_insulator_cations": 0.062, "bonds_along_the_face": 0.0, "share_with_under_four_bonds": 0.062}, "largest_force_left_ev_angstrom": 0.066, "quench_ps": 14.1, "structure_from_learned_potential": {"lattice_angstrom": [[11.361, 0.0, 0.0], [0.0, 11.361, 0.0], [0.0, 0.0, 31.58]], "sites_fractional": [["Ge", 0.0211, 0.0179, 0.4477], ["Ge", 0.2333, 0.2294, 0.4492], ["Ge", 0.9879, 0.4367, 0.4527], ["Ge", 0.2286, 0.7479, 0.4476], ["Ge", 0.5487, 0.0599, 0.4591], ["Ge", 0.7609, 0.2562, 0.4364], ["Ge", 0.5335, 0.5079, 0.4505], ["Ge", 0.7631, 0.7178, 0.4574], ["Ge", 0.1307, 0.3647, 0.4012], ["Ge", 0.3871, 0.1264, 0.4082], ["Ge", 0.133, 0.8868, 0.4012], ["Ge", 0.3784, 0.6249, 0.4117], ["Ge", 0.6275, 0.381, 0.3976], ["Ge", 0.8821, 0.1161, 0.4003], ["Ge", 0.6364, 0.8767, 0.4175], ["Ge", 0.8937, 0.61, 0.409], ["Ge", 0.0008, 0.2476, 0.3573], ["Ge", 0.2627, 0.0074, 0.3592], ["Ge", 0.0024, 0.7497, 0.3617], ["Ge", 0.2538, 0.5033, 0.3618], ["Ge", 0.4977, 0.2514, 0.359], ["Ge", 0.7463, 0.9922, 0.3618], ["Ge", 0.5032, 0.757, 0.366], ["Ge", 0.7597, 0.5075, 0.3589], ["Ge", 0.125, 0.125, 0.3148], ["Ge", 0.375, 0.375, 0.3148], ["Ge", 0.125, 0.625, 0.3148], ["Ge", 0.375, 0.875, 0.3148], ["Ge", 0.625, 0.125, 0.3148], ["Ge", 0.875, 0.375, 0.3148], ["Ge", 0.625, 0.625, 0.3148], ["Ge", 0.875, 0.875, 0.3148], ["Ge", 0.0, 0.0, 0.2698], ["Ge", 0.25, 0.25, 0.2698], ["Ge", 0.0, 0.5, 0.2698], ["Ge", 0.25, 0.75, 0.2698], ["Ge", 0.5, 0.0, 0.2698], ["Ge", 0.75, 0.25, 0.2698], ["Ge", 0.5, 0.5, 0.2698], ["Ge", 0.75, 0.75, 0.2698], ["Ge", 0.125, 0.375, 0.2248], ["Ge", 0.375, 0.125, 0.2248], ["Ge", 0.125, 0.875, 0.2248], ["Ge", 0.375, 0.625, 0.2248], ["Ge", 0.625, 0.375, 0.2248], ["Ge", 0.875, 0.125, 0.2248], ["Ge", 0.625, 0.875, 0.2248], ["Ge", 0.875, 0.625, 0.2248], ["Ge", 0.0, 0.25, 0.1799], ["Ge", 0.25, 0.0, 0.1799], ["Ge", 0.0, 0.75, 0.1799], ["Ge", 0.25, 0.5, 0.1799], ["Ge", 0.5, 0.25, 0.1799], ["Ge", 0.75, 0.0, 0.1799], ["Ge", 0.5, 0.75, 0.1799], ["Ge", 0.75, 0.5, 0.1799], ["Ge", 0.125, 0.125, 0.1349], ["Ge", 0.375, 0.375, 0.1349], ["Ge", 0.125, 0.625, 0.1349], ["Ge", 0.375, 0.875, 0.1349], ["Ge", 0.625, 0.125, 0.1349], ["Ge", 0.875, 0.375, 0.1349], ["Ge", 0.625, 0.625, 0.1349], ["Ge", 0.875, 0.875, 0.1349], ["Ge", 0.0055, 0.9973, 0.0894], ["Ge", 0.2486, 0.2528, 0.0917], ["Ge", 0.9916, 0.5089, 0.0869], ["Ge", 0.2459, 0.7548, 0.0859], ["Ge", 0.4975, 0.0003, 0.0903], ["Ge", 0.7513, 0.2548, 0.0862], ["Ge", 0.5085, 0.4971, 0.0875], ["Ge", 0.7518, 0.745, 0.0893], ["Ge", 0.1226, 0.3783, 0.0486], ["Ge", 0.3805, 0.1356, 0.0477], ["Ge", 0.1186, 0.8812, 0.0363], ["Ge", 0.3831, 0.629, 0.0457], ["Ge", 0.6355, 0.382, 0.0346], ["Ge", 0.8915, 0.1315, 0.0463], ["Ge", 0.6219, 0.8698, 0.0486], ["Ge", 0.8663, 0.6314, 0.0356], ["Ge", 0.0261, 0.2459, 0.9987], ["Ge", 0.2374, 0.0407, 0.0011], ["Ge", 0.9528, 0.7938, 0.9884], ["Ge", 0.2705, 0.4817, 0.0083], ["Ge", 0.4807, 0.2682, 0.9959], ["Ge", 0.7521, 0.0027, 0.0128], ["Ge", 0.5172, 0.7384, 0.9981], ["Ge", 0.7354, 0.528, 0.9797], ["O", 0.546, 0.5208, 0.5832], ["Sc", 0.3324, 0.9656, 0.647], ["Sc", 0.2276, 0.0281, 0.8433], ["O", 0.2624, 0.9629, 0.711], ["Sc", 0.1099, 0.2772, 0.5395], ["O", 0.4693, 0.1386, 0.7452], ["O", 0.8912, 0.2355, 0.7296], ["O", 0.7623, 0.5645, 0.5793], ["O", 0.041, 0.9083, 0.5756], ["O", 0.1133, 0.4759, 0.7334], ["O", 0.6859, 0.2594, 0.7558], ["O", 0.1632, 0.0688, 0.6247], ["O", 0.4774, 0.2187, 0.9423], ["Si", 0.7945, 0.1632, 0.7581], ["Sc", 0.6428, 0.4208, 0.7835], ["O", 0.8759, 0.599, 0.756], ["Sc", 0.653, 0.1477, 0.9259], ["O", 0.1919, 0.0805, 0.5428], ["Sc", 0.5502, 0.1082, 0.6294], ["Si", 0.2346, 0.5129, 0.9126], ["O", 0.3702, 0.1537, 0.6717], ["O", 0.718, 0.4141, 0.8414], ["Sc", 0.7562, 0.6163, 0.701], ["O", 0.2408, 0.8745, 0.796], ["O", 0.255, 0.2916, 0.5811], ["O", 0.7379, 0.3412, 0.5475], ["O", 0.8311, 0.901, 0.9766], ["O", 0.6774, 0.4718, 0.7227], ["Sc", 0.4995, 0.6764, 0.9015], ["O", 0.406, 0.046, 0.5975], ["Sc", 0.0897, 0.0041, 0.6854], ["O", 0.8858, 0.6309, 0.8413], ["O", 0.873, 0.8129, 0.7828], ["O", 0.3835, 0.101, 0.8749], ["O", 0.4078, 0.8085, 0.636], ["O", 0.556, 0.5234, 0.8858], ["O", 0.3466, 0.3659, 0.736], ["Sc", 0.2668, 0.4747, 0.6939], ["Sc", 0.8443, 0.3884, 0.5975], ["Sc", 0.0514, 0.8633, 0.7909], ["O", 0.9593, 0.2943, 0.8581], ["Sc", 0.6965, 0.032, 0.8428], ["O", 0.1071, 0.7177, 0.7473], ["Sc", 0.274, 0.6994, 0.6384], ["O", 0.827, 0.1242, 0.8062], ["O", 0.2713, 0.3752, 0.9038], ["Sc", 0.1348, 0.5802, 0.7905], ["O", 0.3834, 0.3798, 0.6533], ["O", 0.5432, 0.9678, 0.6726], ["O", 0.9265, 0.9691, 0.6552], ["O", 0.143, 0.386, 0.6563], ["O", 0.1038, 0.7126, 0.8369], ["Sc", 0.1245, 0.3382, 0.8621], ["Sc", 0.6609, 0.4938, 0.5315], ["Sc", 0.3962, 0.4148, 0.5927], ["O", 0.5689, 0.9972, 0.8021], ["O", 0.52, 0.4304, 0.4978], ["O", 0.6056, 0.1762, 0.8596], ["O", 0.2782, 0.2666, 0.5], ["O", 0.652, 0.6046, 0.4736], ["O", 0.2877, 0.8898, 0.8815], ["Sc", 0.7246, 0.575, 0.8714], ["Sc", 0.8502, 0.8844, 0.717], ["O", 0.9779, 0.9351, 0.4898], ["O", 0.6752, 0.7288, 0.8956], ["O", 0.4611, 0.7994, 0.9504], ["Sc", 0.0026, 0.7859, 0.5254], ["Sc", 0.2324, 0.2376, 0.6433], ["O", 0.0577, 0.999, 0.8298], ["O", 0.9638, 0.3189, 0.9567], ["O", 0.824, 0.1461, 0.9038], ["O", 0.6174, 0.9732, 0.9032], ["Sc", 0.358, 0.1509, 0.549], ["O", 0.009, 0.9464, 0.736], ["O", 0.4952, 0.0831, 0.5106], ["O", 0.6362, 0.6557, 0.6487], ["O", 0.6961, 0.0982, 0.5897], ["O", 0.6575, 0.0947, 0.9854], ["O", 0.3149, 0.6135, 0.8906], ["O", 0.3211, 0.0306, 0.9541], ["Si", 0.0986, 0.0393, 0.578], ["Sc", 0.0107, 0.61, 0.707], ["Sc", 0.5784, 0.3518, 0.8752], ["O", 0.6076, 0.6259, 0.9724], ["Sc", 0.1041, 0.5247, 0.6011], ["O", 0.6704, 0.1684, 0.4727], ["O", 0.7058, 0.4374, 0.6395], ["Sc", 0.0073, 0.6598, 0.8851], ["O", 0.1018, 0.1469, 0.4634], ["Si", 0.8334, 0.6809, 0.7953], ["O", 0.9595, 0.7623, 0.9335], ["Sc", 0.2958, 0.1956, 0.9206], ["O", 0.0265, 0.6772, 0.5774], ["O", 0.692, 0.7808, 0.7177], ["O", 0.0702, 0.4076, 0.4972], ["O", 0.4969, 0.2557, 0.5744], ["O", 0.7501, 0.0397, 0.7335], ["Sc", 0.6336, 0.1988, 0.5421], ["O", 0.9, 0.7332, 0.6793], ["O", 0.0997, 0.5121, 0.8923], ["O", 0.2145, 0.5489, 0.962], ["O", 0.2905, 0.1342, 0.7979], ["O", 0.139, 0.7173, 0.4894], ["Sc", 0.288, 0.1242, 0.7361], ["O", 0.1039, 0.6284, 0.6531], ["Sc", 0.7637, 0.868, 0.9128], ["O", 0.1386, 0.1796, 0.7008], ["O", 0.4869, 0.3335, 0.8158], ["O", 0.9922, 0.138, 0.5734], ["Sc", 0.0136, 0.7859, 0.6286], ["O", 0.8442, 0.7296, 0.5035], ["Sc", 0.7548, 0.3347, 0.6912], ["O", 0.6162, 0.2285, 0.6696], ["Sc", 0.5287, 0.7063, 0.7884], ["O", 0.4667, 0.7513, 0.8448], ["Sc", 0.8614, 0.1, 0.6168], ["O", 0.8494, 0.3625, 0.4635], ["O", 0.8359, 0.9391, 0.8649], ["Sc", 0.2803, 0.7856, 0.7416], ["O", 0.9057, 0.4663, 0.6856], ["O", 0.8076, 0.522, 0.9287], ["Sc", 0.3655, 0.4457, 0.7923], ["Sc", 0.5703, 0.9938, 0.7387], ["O", 0.0103, 0.3912, 0.5779], ["O", 0.2791, 0.554, 0.5982], ["Sc", 0.4264, 0.9524, 0.9114], ["O", 0.3008, 0.6357, 0.7881], ["O", 0.1963, 0.4259, 0.8143], ["Sc", 0.5374, 0.7884, 0.6792], ["O", 0.5092, 0.5387, 0.7774], ["O", 0.1708, 0.8497, 0.6482], ["Si", 0.6566, 0.5516, 0.6148], ["Sc", 0.9449, 0.1103, 0.8574], ["Sc", 0.4667, 0.1505, 0.8155], ["O", 0.3235, 0.6439, 0.6948], ["O", 0.4658, 0.8171, 0.74], ["Sc", 0.8524, 0.3256, 0.9086], ["O", 0.3573, 0.3663, 0.9868], ["O", 0.8632, 0.2562, 0.6409], ["O", 0.1488, 0.1593, 0.977], ["O", 0.6823, 0.3225, 0.9255], ["Sc", 0.4744, 0.2775, 0.7002], ["Sc", 0.286, 0.7526, 0.8435], ["O", 0.6948, 0.6575, 0.8052], ["O", 0.1572, 0.1685, 0.8801], ["Sc", 0.0245, 0.3381, 0.703]]}, "structure_after_r2scan": {"lattice_angstrom": [[11.361, 0.0, 0.0], [0.0, 11.361, 0.0], [0.0, 0.0, 31.58]], "sites_fractional": [["Ge", 0.0113, 0.0171, 0.4481], ["Ge", 0.222, 0.2285, 0.45], ["Ge", 0.9739, 0.437, 0.454], ["Ge", 0.2124, 0.7425, 0.447], ["Ge", 0.5364, 0.058, 0.4585], ["Ge", 0.7498, 0.2567, 0.4379], ["Ge", 0.5221, 0.5074, 0.4488], ["Ge", 0.7482, 0.7167, 0.4572], ["Ge", 0.1201, 0.3657, 0.4031], ["Ge", 0.3795, 0.1295, 0.4086], ["Ge", 0.1249, 0.8887, 0.4013], ["Ge", 0.3695, 0.6236, 0.4106], ["Ge", 0.6215, 0.3819, 0.3975], ["Ge", 0.8734, 0.118, 0.4016], ["Ge", 0.6303, 0.8775, 0.4177], ["Ge", 0.883, 0.6116, 0.4104], ["Ge", 0.9977, 0.2449, 0.3577], ["Ge", 0.2605, 0.0048, 0.3592], ["Ge", 0.9983, 0.7458, 0.3615], ["Ge", 0.2468, 0.4984, 0.3612], ["Ge", 0.4949, 0.2496, 0.3585], ["Ge", 0.7433, 0.9917, 0.3613], ["Ge", 0.4995, 0.7561, 0.3654], ["Ge", 0.7574, 0.5054, 0.3585], ["Ge", 0.125, 0.125, 0.3148], ["Ge", 0.375, 0.375, 0.3148], ["Ge", 0.125, 0.625, 0.3148], ["Ge", 0.375, 0.875, 0.3148], ["Ge", 0.625, 0.125, 0.3148], ["Ge", 0.875, 0.375, 0.3148], ["Ge", 0.625, 0.625, 0.3148], ["Ge", 0.875, 0.875, 0.3148], ["Ge", 0.0, 0.0, 0.2698], ["Ge", 0.25, 0.25, 0.2698], ["Ge", 0.0, 0.5, 0.2698], ["Ge", 0.25, 0.75, 0.2698], ["Ge", 0.5, 0.0, 0.2698], ["Ge", 0.75, 0.25, 0.2698], ["Ge", 0.5, 0.5, 0.2698], ["Ge", 0.75, 0.75, 0.2698], ["Ge", 0.125, 0.375, 0.2248], ["Ge", 0.375, 0.125, 0.2248], ["Ge", 0.125, 0.875, 0.2248], ["Ge", 0.375, 0.625, 0.2248], ["Ge", 0.625, 0.375, 0.2248], ["Ge", 0.875, 0.125, 0.2248], ["Ge", 0.625, 0.875, 0.2248], ["Ge", 0.875, 0.625, 0.2248], ["Ge", 0.0, 0.25, 0.1799], ["Ge", 0.25, 0.0, 0.1799], ["Ge", 0.0, 0.75, 0.1799], ["Ge", 0.25, 0.5, 0.1799], ["Ge", 0.5, 0.25, 0.1799], ["Ge", 0.75, 0.0, 0.1799], ["Ge", 0.5, 0.75, 0.1799], ["Ge", 0.75, 0.5, 0.1799], ["Ge", 0.125, 0.125, 0.1349], ["Ge", 0.375, 0.375, 0.1349], ["Ge", 0.125, 0.625, 0.1349], ["Ge", 0.375, 0.875, 0.1349], ["Ge", 0.625, 0.125, 0.1349], ["Ge", 0.875, 0.375, 0.1349], ["Ge", 0.625, 0.625, 0.1349], ["Ge", 0.875, 0.875, 0.1349], ["Ge", 0.004, 0.9981, 0.0905], ["Ge", 0.2465, 0.2538, 0.0917], ["Ge", 0.9942, 0.5073, 0.0881], ["Ge", 0.245, 0.7545, 0.0871], ["Ge", 0.4972, 0.9997, 0.091], ["Ge", 0.7506, 0.2534, 0.0869], ["Ge", 0.5075, 0.4966, 0.0876], ["Ge", 0.75, 0.7447, 0.09], ["Ge", 0.1196, 0.3775, 0.047], ["Ge", 0.3752, 0.1307, 0.0487], ["Ge", 0.1142, 0.8795, 0.0379], ["Ge", 0.3798, 0.6292, 0.0462], ["Ge", 0.6308, 0.3741, 0.0352], ["Ge", 0.8884, 0.1285, 0.0469], ["Ge", 0.6181, 0.8673, 0.0488], ["Ge", 0.8672, 0.628, 0.0385], ["Ge", 0.019, 0.2426, 0.9987], ["Ge", 0.2313, 0.0365, 0.0032], ["Ge", 0.9501, 0.7881, 0.9918], ["Ge", 0.2694, 0.4828, 0.008], ["Ge", 0.473, 0.2624, 0.9982], ["Ge", 0.7522, 0.9961, 0.0139], ["Ge", 0.5143, 0.7348, 0.9983], ["Ge", 0.7341, 0.5232, 0.9864], ["O", 0.5266, 0.5095, 0.5826], ["Sc", 0.2979, 0.9609, 0.6467], ["Sc", 0.2166, 0.0131, 0.8441], ["O", 0.2344, 0.9542, 0.7109], ["Sc", 0.0911, 0.2705, 0.5389], ["O", 0.4455, 0.1352, 0.7466], ["O", 0.8701, 0.2232, 0.7288], ["O", 0.7422, 0.5584, 0.5776], ["O", 0.018, 0.9022, 0.576], ["O", 0.1017, 0.4653, 0.7314], ["O", 0.6689, 0.251, 0.759], ["O", 0.1378, 0.062, 0.6254], ["O", 0.4626, 0.2032, 0.9464], ["Si", 0.7759, 0.1531, 0.7594], ["Sc", 0.6356, 0.4228, 0.7879], ["O", 0.9221, 0.567, 0.7744], ["Sc", 0.6373, 0.1412, 0.928], ["O", 0.1716, 0.0714, 0.5437], ["Sc", 0.5304, 0.0995, 0.6307], ["Si", 0.2299, 0.5016, 0.9109], ["O", 0.3457, 0.1414, 0.6736], ["O", 0.7089, 0.4026, 0.8493], ["Sc", 0.7341, 0.5966, 0.693], ["O", 0.2271, 0.866, 0.795], ["O", 0.2329, 0.283, 0.5812], ["O", 0.7158, 0.3335, 0.5488], ["O", 0.8283, 0.8913, 0.9776], ["O", 0.6741, 0.4645, 0.7269], ["Sc", 0.4846, 0.6757, 0.8958], ["O", 0.3848, 0.0412, 0.599], ["Sc", 0.0605, 0.9981, 0.6874], ["O", 0.8719, 0.6357, 0.853], ["O", 0.8597, 0.7855, 0.7837], ["O", 0.3686, 0.0917, 0.8764], ["O", 0.3839, 0.8089, 0.639], ["O", 0.5446, 0.519, 0.892], ["O", 0.3352, 0.3702, 0.7358], ["Sc", 0.2485, 0.4684, 0.6923], ["Sc", 0.8232, 0.3818, 0.5975], ["Sc", 0.0394, 0.8499, 0.7908], ["O", 0.9487, 0.2824, 0.8589], ["Sc", 0.6815, 0.0331, 0.8449], ["O", 0.0948, 0.7143, 0.7453], ["Sc", 0.2534, 0.6938, 0.6375], ["O", 0.8141, 0.117, 0.8072], ["O", 0.2656, 0.3628, 0.904], ["Sc", 0.1087, 0.5639, 0.7894], ["O", 0.3585, 0.3645, 0.6521], ["O", 0.5438, 0.963, 0.6737], ["O", 0.9046, 0.9603, 0.6549], ["O", 0.1191, 0.3769, 0.6554], ["O", 0.0938, 0.7025, 0.8358], ["Sc", 0.1135, 0.3264, 0.8622], ["Sc", 0.6447, 0.4857, 0.5297], ["Sc", 0.3743, 0.4036, 0.5916], ["O", 0.5533, 0.0005, 0.8038], ["O", 0.5053, 0.4271, 0.4955], ["O", 0.5852, 0.1731, 0.8628], ["O", 0.2641, 0.2601, 0.5016], ["O", 0.6381, 0.6033, 0.4733], ["O", 0.2916, 0.8712, 0.8794], ["Sc", 0.7159, 0.5647, 0.8792], ["Sc", 0.8254, 0.8651, 0.7224], ["O", 0.9703, 0.9325, 0.4902], ["O", 0.6601, 0.7239, 0.8955], ["O", 0.4558, 0.7874, 0.9499], ["Sc", 0.9867, 0.7823, 0.5252], ["Sc", 0.2107, 0.2301, 0.6434], ["O", 0.0455, 0.9828, 0.832], ["O", 0.9535, 0.3044, 0.9554], ["O", 0.8047, 0.1383, 0.9026], ["O", 0.6037, 0.9669, 0.9046], ["Sc", 0.3392, 0.1412, 0.5487], ["O", 0.981, 0.9369, 0.7379], ["O", 0.4809, 0.0739, 0.5104], ["O", 0.6152, 0.6585, 0.6448], ["O", 0.675, 0.0929, 0.5909], ["O", 0.6542, 0.0854, 0.9872], ["O", 0.3051, 0.6006, 0.8857], ["O", 0.3038, 0.0158, 0.9548], ["Si", 0.0751, 0.0333, 0.5783], ["Sc", 0.9952, 0.6033, 0.7085], ["Sc", 0.5604, 0.3477, 0.8789], ["O", 0.6173, 0.6282, 0.9794], ["Sc", 0.0835, 0.5175, 0.6009], ["O", 0.6565, 0.1662, 0.4729], ["O", 0.6926, 0.4495, 0.6433], ["Sc", 0.0129, 0.656, 0.8882], ["O", 0.0897, 0.1471, 0.4644], ["Si", 0.8392, 0.6533, 0.8022], ["O", 0.9741, 0.7518, 0.939], ["Sc", 0.2805, 0.183, 0.9213], ["O", 0.0073, 0.6718, 0.5776], ["O", 0.6674, 0.7483, 0.7233], ["O", 0.0575, 0.4061, 0.4983], ["O", 0.4749, 0.2487, 0.5733], ["O", 0.7297, 0.0273, 0.7367], ["Sc", 0.6135, 0.1903, 0.5422], ["O", 0.8767, 0.7218, 0.683], ["O", 0.0921, 0.4993, 0.8936], ["O", 0.2204, 0.5452, 0.96], ["O", 0.2727, 0.1257, 0.7996], ["O", 0.1284, 0.7118, 0.4901], ["Sc", 0.2641, 0.1117, 0.7373], ["O", 0.083, 0.6208, 0.6532], ["Sc", 0.7477, 0.8626, 0.9133], ["O", 0.1165, 0.1725, 0.7022], ["O", 0.4727, 0.3359, 0.8188], ["O", 0.9697, 0.1324, 0.574], ["Sc", 0.9906, 0.7795, 0.6288], ["O", 0.8272, 0.7304, 0.5038], ["Sc", 0.7341, 0.3236, 0.6935], ["O", 0.5929, 0.2279, 0.6703], ["Sc", 0.5471, 0.6997, 0.7813], ["O", 0.464, 0.7337, 0.8363], ["Sc", 0.8392, 0.0931, 0.6174], ["O", 0.8356, 0.3621, 0.4666], ["O", 0.8199, 0.9333, 0.8656], ["Sc", 0.2664, 0.7715, 0.7406], ["O", 0.8862, 0.4632, 0.6896], ["O", 0.7984, 0.5116, 0.9353], ["Sc", 0.3528, 0.4497, 0.7922], ["Sc", 0.5468, 0.9925, 0.7406], ["O", 0.9878, 0.3836, 0.5781], ["O", 0.2591, 0.5447, 0.5992], ["Sc", 0.416, 0.9457, 0.9124], ["O", 0.2801, 0.6241, 0.7847], ["O", 0.1833, 0.4181, 0.8149], ["Sc", 0.5202, 0.789, 0.6788], ["O", 0.5011, 0.5366, 0.7768], ["O", 0.147, 0.8419, 0.6473], ["Si", 0.6358, 0.5498, 0.6127], ["Sc", 0.9332, 0.0987, 0.858], ["Sc", 0.4499, 0.1519, 0.8167], ["O", 0.3059, 0.6366, 0.6931], ["O", 0.4522, 0.8189, 0.739], ["Sc", 0.8342, 0.3161, 0.9075], ["O", 0.3632, 0.3718, 0.9889], ["O", 0.8394, 0.2519, 0.6415], ["O", 0.1461, 0.1577, 0.98], ["O", 0.6664, 0.3139, 0.9295], ["Sc", 0.4483, 0.2696, 0.7008], ["Sc", 0.281, 0.7385, 0.8377], ["O", 0.7011, 0.6142, 0.8043], ["O", 0.1431, 0.1554, 0.8818], ["Sc", 0.0059, 0.3315, 0.7032]]}, "definitions": "The barrier for holes is the channel's valence edge less the insulator's, and that for electrons is the insulator's conduction edge less the channel's. By our own rule, the glass's valence edge passes over one filled level for every 20 anions, which in oxides usually puts it 0.2 to 0.7 eV under the highest, and with nitrogen can put it further. Its conduction edge passes over up to as many empty levels that are spread over fewer than ten atoms.", "run_times": ["r²SCAN and HSE06 on the channel's crystal in our DFT code (8 atoms): 44 s on 16 vCPUs (Intel Xeon).", "melt, quench and vibrations of the glass with PET-MAD, 6 runs (107 atoms): 1,843 to 2,151 s each on 4 vCPUs (AMD EPYC).", "r²SCAN relaxation of the glass in our DFT code, 6 runs (107 atoms): 164 to 900 s each on 16 vCPUs (AMD EPYC, Intel Xeon).", "levels of the glass in our DFT code, once with HSE06 and twice with dielectric-dependent PBE0, 6 runs (107 atoms): 231 to 603 s each on 16 vCPUs (AMD EPYC, Intel Xeon).", "melt and quench of the insulator on the channel with PET-MAD, 10 runs (234 atoms): 520 to 1,463 s each on 16 vCPUs (AMD EPYC, Intel Xeon).", "r²SCAN relaxation of the stack in our DFT code, 10 runs (234 atoms): 180 to 473 s each on 16 vCPUs (AMD EPYC, Intel Xeon)."]}